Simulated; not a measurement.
{"formula": "BAs", "space_group": "P6_3mc", "property": "surface energy and band edges", "of": {"face": "(1 0 -1 1)", "terminations": ["B, with As at 0.54 Å beneath it as cut", "B, with As at 1.19 Å beneath it as cut"]}, "method": {"name": "r²SCAN on a slab, with HSE06 for the band edges that are marked so", "program": "dft", "known_error": "In our tests on ten faces, ionisation energies were on average 0.4 eV off in HSE06 and 0.8 in r²SCAN, and up to 1.1 and 1.7 too low (MgO), and seven faces' affinities 0.3 and 0.4 eV off on average, and up to 0.9 and 1.2; the surface energy is untested."}, "notes": ["The band edges given are the crystal's own.", "Broken B–As bonds may be left dangling, and a face that rebonds can have a far lower energy and other band edges.", "The surface stress is rough: in our test on one face of a metal, it went from 0.8 to 1.9 N/m with the mesh and the thickness.", "The cut breaks 14.2 B–As (2.07 to 2.09 Å) bonds per nm², for the two new faces together.", "The slab's two sides differ, so its energy and stress are their means, and any pair of numbers is in the order of the terminations.", "The slab is bare and stoichiometric. A learned potential (PET-OMat) chose its cut and starting positions, from which r²SCAN relaxed it, with its middle held. A reconstruction may have been missed.", "The remaining notes are on the crystal's structure and ground state.", "The gap in r²SCAN is typically 20 to 30% too narrow, by our tests."], "caution": "Some of these results are doubtful; see the notes after them.", "values": {"mean_surface_energy_J_per_m2": 1.95, "ionisation_energy_eV": [4.74, 4.78], "electron_affinity_eV": [3.41, 3.45], "ionisation_energy_hse06_eV": [4.95, 4.95], "electron_affinity_hse06_eV": [3.17, 3.18], "work_function_eV": [5.06, 5.1], "mean_tensile_surface_stress_averaged_over_directions_N_per_m": 0.8, "outer_atoms_move_out_from_slab_middle_A": [{"B": -0.49}, {"B": -1.46}]}, "structure": {"cell": {"a": 3.366, "c": 5.574}, "sites": [["B", "2b", "1/3", "2/3", 0], ["As", "2b", "1/3", "2/3", 0.3742]], "relaxed_in": "r²SCAN", "starting_structure": "a calculated one from the Alexandria database", "slab": {"atoms": 32, "thickness_A": 20.7, "surface_cell": {"a": 3.37, "b": 6.51, "gamma": 75.0}}}, "ground_state": {"method": "r²SCAN", "program": "dft", "energy_above_hull_meV_per_atom": 30, "magnetic_order": "none"}, "notes_on_the_results": {"notes": ["Relaxing forms new B–B bonds of 1.79 Å.", "It moves B atoms by up to 2.2 Å, so the values are of a face that has rearranged, and may no longer end as it was cut.", "The slab has no gap, because its faces have states of their own or charge passes between them. Moments or a larger reconstruction could open a gap and lower the energy.", "In the slab's middle the Fermi level lies 0.3 eV under the crystal's gap. In a thick crystal, charge would pass between the face and the inside and bend the bands, so the ionisation energy and the affinity may be too low by about as much.", "HSE06 was run on a mesh that is coarse for a slab with no gap, so its band edges are less sure.", "The remaining notes are on the crystal's structure and ground state.", "Another structure of this formula, a measured one (COD 9008833) in space group F-43m, lies 12 meV per atom below the crystal."]}, "run_times": {"this_property": ["The learned potential PET-OMat, first guess at the structure, which DFT may not use (4 atoms): 11 s on 4 vCPUs (AMD EPYC).", "The learned potential PET-OMat, screening and relaxations of candidate slabs, 4 runs (at most 128 atoms): from 19 s (1 face) to 2.9 min (12 faces) on 16 vCPUs, summing to 4.5 min.", "r²SCAN relaxation in a fixed cell (20 atoms, 15 k-points, cell with vacuum, 4 steps): 24 s on 4 vCPUs (Intel Xeon).", "r²SCAN relaxation in a fixed cell, 6 runs (cell with vacuum): from 7 s (40 atoms, 9 k-points, 4 steps) to 89 s (24 atoms, 66 k-points, 6 steps) on 16 vCPUs, summing to 3.7 min.", "r²SCAN single point, 12 runs: from 5 s (4 atoms, 180 k-points) to 81 s (4 atoms, 3,978 k-points) on 4 vCPUs (Intel Xeon), summing to 4.4 min.", "r²SCAN single point, 8 runs (cell with vacuum): from 6 s (24 atoms, 24 k-points) to 2.0 min (32 atoms, 153 k-points) on 16 vCPUs, summing to 6.9 min.", "r²SCAN single point with band energies, 2 runs (cell with vacuum): 17 s (28 atoms, 54 k-points, bands at 37 k-points) and 77 s (40 atoms, 30 k-points, bands at 28 k-points) on 16 vCPUs.", "r²SCAN single point with band energies, 2 runs (4 atoms, bands at 1 k-point): 5 s (320 k-points) and 5 s (144 k-points) on 4 vCPUs (Intel Xeon).", "HSE06 single point with band energies (4 atoms, 320 k-points, bands at 1 k-point): 12 s on 16 vCPUs (AMD EPYC).", "HSE06 single point, 3 runs (cell with vacuum): from 12 s (20 atoms, 15 k-points) to 2.5 min (24 atoms, 24 k-points) on 16 vCPUs, summing to 3.0 min.", "Together these used 5.6 vCPU-hours.", "These runs were for 4 cuts of its faces together."]}}